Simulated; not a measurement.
{"formula": "Ta2NbMoB4", "space_group": "Amm2", "property": "surface energy and work function", "of": {"face": "(1 0 2)", "terminations": ["Mo, with 2 B at 0.30 Å beneath it as cut", "Ta, with 2 B at 0.28 Å and Nb at 0.59 Å beneath it as cut"]}, "method": {"name": "r²SCAN on a slab", "program": "dft", "known_error": "In our r²SCAN tests, work functions were 0.2 eV too low on average and up to 0.7 (37 faces of 16 crystals), and five elements' mean surface energies within 21% of measurement; compounds' are untested."}, "notes": ["The surface stress is rough: in our test on one face of a metal, it went from 0.8 to 1.9 N/m with the mesh and the thickness.", "The slab's two sides differ, so its energy and stress are their means, and any pair of numbers is in the order of the terminations.", "The slab is bare and stoichiometric. A learned potential (PET-OMat) chose its cut and starting positions, from which r²SCAN relaxed it, with its middle held. A reconstruction may have been missed, and no other thickness was tried.", "The values leave out spin–orbit coupling."], "values": {"mean_surface_energy_J_per_m2": 3.44, "work_function_eV": [4.55, 4.48], "mean_tensile_surface_stress_averaged_over_directions_N_per_m": 2.8, "outer_atoms_move_out_from_slab_middle_A": [{"Mo": -0.15}, {"Ta": -0.08}]}, "structure": {"cell": {"a": 6.283, "b": 3.256, "c": 8.627}, "sites": [["Ta", "4c", 0.2527, 0, 0], ["Nb", "2a", 0, 0, 0.2914], ["Mo", "2b", 0.5, 0, 0.2908], ["B", "2a", 0, 0, 0.5858], ["B", "2b", 0.5, 0, 0.5875], ["B", "4c", 0.2518, 0, 0.7061]], "relaxed_in": "r²SCAN", "starting_structure": "a calculated one, made by putting other elements into a structure from the Materials Project or the Crystallography Open Database and relaxing it with the learned potential PET-OMat", "slab": {"atoms": 24, "thickness_A": 10.7, "surface_cell": {"a": 3.26, "b": 7.79, "gamma": 77.9}}}, "ground_state": {"method": "r²SCAN", "program": "dft", "energy_above_hull_meV_per_atom": 2, "magnetic_order": "none"}, "notes_on_the_results": {"notes": ["The cut breaks 20.2 Ta–B (2.39 to 2.54 Å), 16.1 Mo–B (2.37 to 2.39 Å), 12.1 Ta–Nb (2.90 to 2.97 Å), 8.1 Ta–Mo (2.95 Å), 4.0 B–B (1.87 Å), 4.0 Nb–B (2.54 Å), 4.0 Nb–Mo (3.14 Å) and 4.0 Ta–Ta (3.18 Å) bonds per nm², for the two new faces together.", "Another cut of this face gives 3.47 J/m², as the mean of its two sides."]}, "run_times": {"this_property": ["The learned potential PET-OMat, first guess at the structure, which DFT may not use (8 atoms): 8 s on 4 vCPUs (AMD EPYC).", "The learned potential PET-OMat, screening and relaxations of candidate slabs, 4 runs (at most 112 atoms): from 33 s (1 face) to 2.8 min (13 faces) on 16 vCPUs, summing to 4.8 min.", "r²SCAN relaxation in a fixed cell, 4 runs (cell with vacuum): from 28 s (16 atoms, 144 k-points, 5 steps) to 47 s (24 atoms, 60 k-points, 5 steps) on 16 vCPUs, summing to 2.3 min.", "r²SCAN single point, 7 runs: from 13 s (8 atoms, 3,179 k-points) to 53 s (24 atoms, 119 k-points, cell with vacuum) on 16 vCPUs, summing to 3.5 min.", "Together these used 2.8 vCPU-hours.", "These runs were for 4 cuts of its faces together."]}}